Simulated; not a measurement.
{"formula": "MgCd3O4", "space_group": "Pmmm", "property": "phonon spectrum", "method": {"name": "harmonic phonons by finite displacements in r²SCAN", "program": "The DFT code for the forces and phonopy 4.13 for the interpolation, with our own scripts for the force constants and sums", "known_error": "In our tests of r²SCAN on insulators without moments, the highest optical frequency at Γ, without any longitudinal shift, was typically 1.3% from the measured one (91 crystals) and the entropy at 298 K 1.2% (62), with nine in ten within about 6 and 4%, but one soft polar mode was 30% too low."}, "notes": ["The force constants are from frozen waves at 9 distinct wavevectors, on a superlattice that is at least 11 Å across.", "The LO–TO splitting is from Born charges and ε∞ found by perturbation theory with r²SCAN.", "The optical frequencies at Γ are without the shift of the longitudinal modes.", "The sums over the modes are given whether or not the crystal survives to each temperature, and leave out anharmonicity and thermal expansion.", "An instability between the calculated wavevectors could be missed, as could a weak one to a uniform strain.", "The Debye temperature is that of a Debye spectrum with the same mean frequency, and can lie far from the usual one, which rests on the sound waves.", "The dispersion's lines are in the reciprocal axes of the conventional cell, and run from Γ up to the wave that doubles the primitive cell. A point with * is interpolated, which is least sure for the lowest branches, and can make a real mode imaginary. At ζ = 0 the longitudinal modes have their shift for that direction.", "Wavevectors q are in the reciprocal axes of the conventional cell.", "The remaining notes are on the crystal's structure and ground state.", "The gap of an oxide of Zn, Cd, In or tetravalent Sn in r²SCAN is often half the real one."], "structure": {"cell": {"a": 3.233, "b": 4.614, "c": 6.56}, "sites": [["Mg", "1a", 0, 0, 0], ["Cd", "1c", 0, 0, 0.5], ["Cd", "2t", 0.5, 0.5, 0.2448], ["O", "1e", 0, 0.5, 0], ["O", "1g", 0, 0.5, 0.5], ["O", "2s", 0.5, 0, 0.2247]], "relaxed_in": "r²SCAN", "starting_structure": "a calculated one from the Open Quantum Materials Database"}, "values": {"has_imaginary_modes": false, "highest_frequency_cm-1": 551, "optical_frequencies_at_gamma_cm-1": [76, 87, 114, 117, 125, 138, 169, 191, 194, 227, 245, 248, 279, 298, 355, 369, 394, 408, 423, 445, 501], "highest_longitudinal_frequency_at_gamma_cm-1": 548, "frequencies_at_zone_boundary_cm-1": {"q = (0, 0, 1/2)": [63, 68, 69, 73, 85, 105, 123, 132, 149, 158, 161, 205, 245, 250, 258, 295, 343, 380, 387, 394, 425, 436, 476, 551], "q = (0, 1/2, 0)": [74, 79, 81, 89, 125, 126, 133, 152, 167, 178, 183, 188, 249, 258, 261, 269, 296, 326, 363, 389, 395, 452, 513, 517], "q = (0, 1/2, 1/2)": [75, 99, 100, 100, 112, 114, 133, 165, 167, 191, 198, 214, 215, 243, 245, 286, 296, 322, 338, 382, 422, 460, 517, 523], "q = (1/2, 0, 0)": [84, 93, 103, 105, 110, 117, 126, 129, 158, 193, 203, 251, 259, 297, 297, 325, 352, 359, 398, 410, 412, 420, 444, 513], "q = (1/2, 0, 1/2)": [84, 101, 106, 108, 113, 115, 127, 149, 161, 174, 250, 254, 259, 286, 329, 348, 350, 359, 393, 400, 408, 424, 431, 506], "q = (1/2, 1/2, 0)": [100, 112, 126, 128, 131, 139, 140, 144, 166, 172, 205, 254, 270, 289, 300, 302, 314, 349, 383, 406, 417, 432, 441, 524], "q = (1/2, 1/2, 1/2)": [108, 112, 125, 129, 132, 133, 138, 147, 182, 193, 244, 258, 260, 269, 284, 334, 338, 348, 379, 393, 405, 425, 458, 517]}, "dispersion_cm-1": {"(ζ, 0, 0)": {"ζ = 0": [0, 0, 0, 76, 90, 114, 117, 125, 138, 176, 191, 194, 227, 248, 278, 298, 343, 355, 369, 408, 423, 445, 501, 519], "ζ = 1/8*": [36, 38, 70, 78, 103, 112, 115, 128, 136, 182, 204, 218, 227, 247, 295, 302, 354, 359, 362, 407, 416, 441, 491, 519], "ζ = 1/4*": [69, 72, 83, 109, 109, 110, 129, 132, 138, 170, 217, 247, 249, 258, 296, 339, 341, 352, 385, 403, 411, 431, 470, 518], "ζ = 3/8*": [85, 90, 96, 105, 114, 115, 122, 132, 157, 180, 207, 255, 258, 285, 311, 316, 351, 355, 399, 401, 418, 421, 451, 515], "ζ = 1/2": [84, 93, 103, 105, 110, 117, 126, 129, 158, 193, 203, 251, 259, 297, 297, 325, 352, 359, 398, 410, 412, 420, 444, 513]}, "(0, ζ, 0)": {"ζ = 0": [0, 0, 0, 87, 114, 117, 125, 135, 169, 189, 191, 194, 227, 245, 271, 279, 298, 369, 394, 408, 416, 423, 501, 529], "ζ = 1/8*": [26, 26, 50, 87, 108, 122, 125, 136, 170, 181, 191, 202, 231, 247, 266, 278, 301, 368, 391, 393, 406, 434, 506, 527], "ζ = 1/4*": [49, 51, 86, 96, 101, 125, 126, 133, 173, 174, 190, 205, 239, 250, 260, 275, 308, 351, 368, 391, 398, 445, 514, 522], "ζ = 3/8*": [66, 70, 83, 95, 125, 126, 130, 139, 164, 176, 189, 196, 246, 255, 260, 271, 308, 326, 364, 389, 395, 450, 516, 517], "ζ = 1/2": [74, 79, 81, 89, 125, 126, 133, 152, 167, 178, 183, 188, 249, 258, 261, 269, 296, 326, 363, 389, 395, 452, 513, 517]}, "(0, 0, ζ)": {"ζ = 0": [0, 0, 0, 76, 87, 114, 117, 125, 138, 169, 191, 194, 245, 248, 270, 279, 338, 355, 394, 408, 423, 445, 466, 548], "ζ = 1/8*": [18, 19, 37, 76, 87, 113, 118, 122, 141, 167, 190, 194, 246, 248, 269, 281, 342, 353, 393, 410, 420, 444, 467, 548], "ζ = 1/4*": [36, 37, 72, 76, 85, 103, 115, 128, 145, 163, 180, 199, 246, 249, 265, 286, 348, 354, 390, 414, 416, 441, 471, 549], "ζ = 3/8*": [52, 55, 75, 80, 91, 103, 107, 135, 148, 161, 166, 203, 246, 250, 260, 292, 344, 369, 388, 403, 422, 438, 474, 550], "ζ = 1/2": [63, 68, 69, 73, 85, 105, 123, 132, 149, 158, 161, 205, 245, 250, 258, 295, 343, 380, 387, 394, 425, 436, 476, 551]}}, "density_of_states": {"bin_width_cm-1": 40, "percent_of_modes": [0, 3, 17, 15, 7, 5, 11, 8, 8, 7, 9, 3, 5, 2]}, "mean_frequency_cm-1": 253, "mean_frequency_by_element_cm-1": {"Mg": 248, "Cd": 137, "O": 341}, "debye_temperature_of_the_mean_frequency_K": 486, "widest_gap_cm-1": 0, "zero_point_energy_meV_per_atom": 47.1, "vibrational_free_energy_meV_per_atom": {"50 K": 47, "100 K": 44, "200 K": 31, "298 K": 9, "600 K": -99, "1000 K": -300}, "vibrational_entropy_J_per_K_mol_atoms": {"50 K": 1.9, "100 K": 7.2, "200 K": 17.6, "298 K": 25.7, "600 K": 41.8, "1000 K": 54.2}, "isochoric_heat_capacity_J_per_K_mol_atoms": {"50 K": 4.6, "100 K": 11.1, "200 K": 18.6, "298 K": 21.6, "600 K": 24.0, "1000 K": 24.6}, "isochoric_specific_heat_at_298_K_J_per_g_K": 0.406, "mean_on_site_force_constant_N_per_m": {"Mg": 98, "Cd": 152, "O": 122}, "rms_displacement_along_one_axis_at_298_K_Å": {"Mg": 0.098, "Cd": 0.074, "O": 0.092}, "rms_displacement_along_one_axis_at_0_K_Å": {"Mg": 0.058, "Cd": 0.036, "O": 0.061}, "rms_displacement_by_axis_at_298_K_Å": {"Mg": {"a": 0.082, "b": 0.123, "c": 0.081}, "Cd": {"a": 0.076, "b": 0.072, "c": 0.075}, "O": {"a": 0.086, "b": 0.105, "c": 0.084}}}, "ground_state": {"method": "r²SCAN", "program": "dft", "energy_above_hull_meV_per_atom": 66, "magnetic_order": "none"}, "notes_on_the_results": {"notes": ["The zone's boundary is listed only where a wave doubles the cell. The softest mode there has 95% of its kinetic energy on Cd, and moves the atoms mostly along a. Cd moves furthest.", "The spectrum has no gap wider than 6 cm⁻¹."]}, "run_times": {"this_property": ["r²SCAN single point (8 atoms, 720 k-points): 20 s on 4 vCPUs (AMD EPYC).", "r²SCAN single point, 55 runs: from 12 s (8 atoms, 720 k-points) to 77 s (32 atoms, 180 k-points) on 16 vCPUs, summing to 30 min.", "r²SCAN DFPT permittivity and Born charges with their ground state (8 atoms, 360 k-points, further k-points of its own for the field's response): 49 s on 16 vCPUs (AMD EPYC).", "phonopy, phonon spectrum and thermal properties from given force constants (8 atoms): 2 s on 4 vCPUs (AMD EPYC).", "phonopy, phonon density of states from given force constants (8 atoms): 2 s on 4 vCPUs (AMD EPYC).", "phonopy, phonon dispersion from given force constants (8 atoms): 1 s on 4 vCPUs (AMD EPYC).", "Together these used 8.3 vCPU-hours."]}}